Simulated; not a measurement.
{"formula": "W3Te2Se4", "space_group": "P-6m2", "property": "spin–orbit splittings at the band edges", "method": {"name": "r²SCAN with spin–orbit coupling", "program": "dft", "known_error": "In our tests on 11 semiconductors with no atom heavier than tellurium, r²SCAN's split-off energies were typically 5% under the measured ones (in Carrier and Wei, arXiv:cond-mat/0403409), while its gaps are usually too narrow, and its spin splittings have had only one test against measurement (Sakano et al., arXiv:1205.3005)."}, "notes": ["The bands, and so the gap, were made self-consistent with spin–orbit coupling, with no atom moved.", "The remaining notes are on the crystal's structure and ground state.", "Without spin–orbit coupling, a narrow gap in r²SCAN+rVV10 of a compound of Sb, Te, Hg or Tl can be too wide as well as too narrow.", "With spin–orbit coupling a gap in r²SCAN+rVV10 is usually too narrow, so it needn't be nearer the real one than the gap without."], "structure": {"cell": {"a": 3.373, "c": 20.91}, "sites": [["W", "1a", 0, 0, 0], ["W", "2h", "1/3", "2/3", 0.3295], ["Te", "2h", "1/3", "2/3", 0.0893], ["Se", "2g", 0, 0, 0.251], ["Se", "2g", 0, 0, 0.4079]], "relaxed_in": "r²SCAN+rVV10", "starting_structure": "a calculated one from the Alexandria database"}, "values": {"r²SCAN_gap_without_the_coupling_eV": 0.79, "r²SCAN_gap_with_the_coupling_eV": 0.55, "valence_top_at": "H", "conduction_bottom_at": "H", "valence_spin_splitting_meV": 400, "conduction_spin_splitting_meV": 27}, "ground_state": {"method": "r²SCAN+rVV10", "program": "dft", "energy_above_hull_meV_per_atom": 50, "magnetic_order": "none"}, "notes_on_the_results": {"notes": ["Without the coupling, neither edge is a threefold level that lies clear of the other bands, so no split-off energy is given.", "Spins at the valence edge: the band's two branches lie 396 meV apart, with their spins along [0 0 1]. The edge is a valley away from the k-points at which time reversal makes them meet, so it has no linear coefficient. Of such points the band comes nearest to the edge at L, 317 meV lower, near which its branches part by 2αk, with α of 1.62 eV Å along [0 1 0] and next to nothing across it.", "Spins at the conduction edge: the next level's spin isn't opposed to the edge's. The edge and the nearest level with an opposed spin lie 27 meV apart, with their spins along [0 0 1]. The edge is a valley away from the k-points at which time reversal makes them meet, so it has no linear coefficient."]}, "run_times": {"this_property": ["r²SCAN single point, 2 runs (9 atoms): 12 s (98 k-points) and 16 s (242 k-points) on 4 vCPUs (AMD EPYC).", "r²SCAN single point with band energies, 2 runs (9 atoms, 98 k-points): 12 s (bands at 6 k-points) and 16 s (bands at 39 k-points) on 4 vCPUs (AMD EPYC).", "r²SCAN+SOC single point with band energies (9 atoms, 98 k-points, with a search for the band edges over many further k-points): 39 s on 16 vCPUs (AMD EPYC).", "Together these used 14 vCPU-minutes."]}}